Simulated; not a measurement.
{"formula": "Co5InAl4", "space_group": "P4/mmm", "property": "magnetic moments under pressure", "method": {"name": "r²SCAN, from cells of slightly less and more volume with the shape and atoms relaxed, at 0 K", "program": "dft", "known_error": "In our tests of r²SCAN on three strongly magnetic metals, the net moment's fall with pressure was within 12% of the measured one in two of them, but three times too small in YFe₂, and in 29 crystals whose d ln m/d ln V was 1 or more, another meta-GGA found no magnetic order in half, and typically differed by a factor of two in the rest."}, "notes": ["The remaining notes are on the crystal's structure and ground state.", "r²SCAN puts the magnetic metals Cr, Fe and Co too low in energy beside many of their compounds, so one that has been made can seem unstable, most of all where that element is among its competing phases.", "r²SCAN can give a metal moments that are too large, or that the real one lacks, and can choose the wrong order."], "caution": "The crystal's structure or ground state is in some doubt; see the notes after the results.", "structure": {"cell": {"a": 2.877, "c": 14.66}, "sites": [["Co", "1a", 0, 0, 0], ["Co", "2g", 0, 0, 0.19], ["Co", "2g", 0, 0, 0.38], ["In", "1d", 0.5, 0.5, 0.5], ["Al", "2h", 0.5, 0.5, 0.0955], ["Al", "2h", 0.5, 0.5, 0.2869]], "relaxed_in": "r²SCAN", "starting_structure": "a calculated one from the Alexandria database"}, "values": {"log_moment_slope_with_log_volume": 4.51, "hydrostatic_bulk_modulus_GPa": 157}, "ground_state": {"method": "r²SCAN", "program": "dft", "energy_above_hull_meV_per_atom": 65, "magnetic_order": "antiferromagnetic"}, "notes_on_the_results": {"notes": ["With 2% less and more volume (steps of 0.02 in ln V), and the shape and atoms relaxed, in the same magnetic order, the pressure changes by +3.31 and −2.99 GPa, which is a bulk modulus of 157 GPa. Each 1% of volume changes a by 0.35% and c by 0.29%.", "The integral of the spin density's size, which is 0.41 μB per atom, changes by −9.00% when squeezed and by +9.05% when stretched, so d ln m/d ln V is 4.51.", "The remaining notes are on the crystal's structure and ground state.", "In its magnetic order, a distortion strains the crystal by up to 1.2%, which is averaged out in the structure that is given."]}, "run_times": {"this_property": ["r²SCAN relaxation in a fixed cell, 6 runs (20 atoms, 420 k-points, spin-polarised): from 44 s (1 step) to 68 s (3 steps) on 16 vCPUs (Intel Xeon), summing to 6.0 min."]}}